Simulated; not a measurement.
{"formula": "NbSe2", "space_group": "R3m", "property": "magnetic moments under pressure", "method": {"name": "r²SCAN+rVV10, from cells of slightly less and more volume with the shape and atoms relaxed, at 0 K", "program": "dft", "known_error": "In our tests of r²SCAN on three strongly magnetic metals, the net moment's fall with pressure was within 12% of the measured one in two of them, but three times too small in YFe₂, and in 29 crystals whose d ln m/d ln V was 1 or more, another meta-GGA found no magnetic order in half, and typically differed by a factor of two in the rest."}, "notes": ["Its molecules, chains or layers are only weakly bound to one another, so the modulus, and any slope per GPa, is rough.", "The remaining notes are on the crystal's structure and ground state.", "r²SCAN+rVV10 can give a metal moments that are too large, or that the real one lacks, and can choose the wrong order."], "caution": "The crystal's structure or ground state is in some doubt; see the notes after the results.", "values": {"log_moment_slope_with_log_volume": 0.8, "hydrostatic_bulk_modulus_GPa": 35.1}, "measured": ["Measured on NbSe2 (P63/mmc): bulk modulus 41 GPa."], "structure": {"cell": {"a": 3.473, "c": 19.378}, "sites": [["Nb", "3a", 0, 0, 0], ["Se", "3a", 0, 0, 0.2474], ["Se", "3a", 0, 0, 0.4196]], "relaxed_in": "r²SCAN+rVV10", "starting_structure": "a measured one from the Crystallography Open Database"}, "ground_state": {"method": "r²SCAN+rVV10", "program": "dft", "energy_above_hull_meV_per_atom": 0, "magnetic_order": "ferromagnetic", "kind_of_order_is_decided_in_this_method": false}, "notes_on_the_results": {"notes": ["With 2% less and more volume (steps of 0.02 in ln V), and the shape and atoms relaxed, in the same magnetic order, the pressure changes by +0.79 and −0.62 GPa, which is a bulk modulus of 35.1 GPa. Each 1% of volume changes a by 0.14% and c by 0.72%.", "The integral of the spin density's size, which is 0.33 μB per atom, changes by −1.52% when squeezed and by +1.69% when stretched, so d ln m/d ln V is 0.80. The net moment changes by −0.011 and +0.012 μB per formula unit.", "The remaining notes are on the crystal's structure and ground state.", "The magnetic order is undecided, since the lowest states are too close to rank with confidence.", "The gap depends on the order: in r²SCAN+rVV10 and on the same k-points, another state, with opposed spins and no net moment, has a gap of 0.26 eV."]}, "run_times": {"this_property": ["r²SCAN+rVV10 relaxation in a fixed cell, 7 runs (3 atoms, 3,200 k-points, spin-polarised): from 20 s (1 step) to 71 s (3 steps) on 16 vCPUs (AMD EPYC), summing to 5.0 min."]}}